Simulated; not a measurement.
{"formula": "Fe6NiRh5", "space_group": "Immm", "property": "plasma frequency and Fermi velocity", "method": {"name": "r²SCAN", "program": "The DFT code and BoltzTraP2 26.3.1", "known_error": "In our tests on 28 metals, its plasma frequencies missed the measured ones by 13% in the median and were mostly too high, most of all in the magnets Fe and FeSn, at 1.7 and 2.6 times the measured."}, "notes": ["BoltzTraP2 interpolated the bands from 1513 irreducible k-points. The sums over the Fermi surface are at 300 K, without spin–orbit coupling. The plasma frequency is Drude's, unscreened. All electrons are taken to have one mean free path λ, which isn't calculated. Correlations that make electrons heavier are left out.", "These are the figures of the magnetic order that is given, and can change much with that order.", "The remaining notes are on the crystal's structure and ground state.", "r²SCAN puts the magnetic metals Cr, Fe and Co too low in energy beside many of their compounds, so one that has been made can seem unstable, most of all where that element is among its competing phases.", "r²SCAN can give a metal moments that are too large, or that the real one lacks, and can choose the wrong order."], "caution": "The crystal's structure or ground state is in some doubt; see the notes after the results.", "structure": {"cell": {"a": 4.218, "b": 5.893, "c": 12.66}, "sites": [["Fe", "4g", 0, 0.2425, 0], ["Fe", "8l", 0, 0.254, 0.3358], ["Ni", "2b", 0, 0.5, 0.5], ["Rh", "2c", 0.5, 0.5, 0], ["Rh", "4i", 0, 0, 0.1665], ["Rh", "4j", 0.5, 0, 0.334]], "relaxed_in": "r²SCAN", "starting_structure": "a calculated one from the Alexandria database"}, "values": {"plasma_frequency_eV": 4.89, "rms_fermi_velocity_1e5_m_per_s": 3.82, "resistivity_times_mean_free_path_1e-16_ohm_m2": 12.9, "lowest_plasma_frequency_eV": 4.76, "highest_plasma_frequency_eV": 5.14, "resistivity_times_mean_free_path_along_best_axis_1e-16_ohm_m2": 9.76, "resistivity_times_mean_free_path_along_worst_axis_1e-16_ohm_m2": 17.3, "spin_polarisation_of_current_percent": 67}, "ground_state": {"method": "r²SCAN", "program": "dft", "energy_above_hull_meV_per_atom": 41, "magnetic_order": "ferromagnetic"}, "notes_on_the_results": {"notes": ["The plasma frequency is 5.14 eV along b, 4.76 along c and 4.76 along a, with a root mean square of 4.89.", "The resistivity times λ is 9.76 × 10⁻¹⁶ Ω m² along b, 14.0 along a and 17.3 along c, with a harmonic mean of 12.9.", "The mean plasma frequency is 4.47 eV for the majority spin and 1.99 eV for the minority spin, which add in squares. In these sums the two spins have 0.08 and 0.74 states per eV and atom, with root-mean-square velocities of 11.3 and 1.64 × 10⁵ m/s. With one relaxation time, the current's spin polarisation is 67%, in favour of the majority spin.", "The remaining notes are on the crystal's structure and ground state.", "The crystal's relaxation moved far from the starting structure.", "The ground state leaves out spin–orbit coupling, which is strong on Rh, and can change or remove the moments, and with them the order and any gap."]}, "run_times": {"this_property": ["r²SCAN single point with band energies, 15 runs (12 atoms, 540 k-points, spin-polarised): from 24 s (bands at 221 k-points) to 89 s (bands at 303 k-points) on 16 vCPUs, summing to 14 min.", "BoltzTraP2, band interpolation and Boltzmann transport, 4 runs (12 atoms, 19 bands): from 48 s (93 irreducible k-points) to 85 s (221 irreducible k-points) on 4 vCPUs (Intel Xeon), summing to 4.0 min.", "Together these used 3.9 vCPU-hours."]}}